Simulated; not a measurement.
{"formula": "ErCr6Ge6", "space_group": "Amm2", "property": "altermagnetism and spin splitting", "method": {"name": "r²SCAN", "program": "our DFT code", "known_error": "Its classing of a given order agreed with a second analysis for all 137 antiferromagnets in our tests, so it is as sure as the calculated order and structure."}, "notes": ["The class leaves out the moments of the 4f electrons that are held in the core, and so holds only while those have no order of their own.", "The remaining notes are on the crystal's structure and ground state.", "Er is calculated as trivalent, with its 4f electrons held in the core, so their moment and levels are left out. Its PAW file is pslibrary's, regenerated with an added f projector that was set by agreement with VASP.", "r²SCAN puts the magnetic metals Cr, Fe and Co too low in energy beside many of their compounds, so one that has been made can seem unstable, most of all where that element is among its competing phases.", "r²SCAN can give a metal moments that are too large, or that the real one lacks, and can choose the wrong order.", "r²SCAN's large moments on Cr made several metals' volumes over 5% too large in our tests."], "caution": "The crystal's structure or ground state is in some doubt; see the notes after the results.", "structure": {"cell": {"a": 8.273, "b": 9.334, "c": 5.265}, "sites": [["Er", "2a", 0, 0, 0], ["Cr", "4c", 0.2526, 0, 0.4786], ["Cr", "8f", 0.2503, 0.2437, 0.2609], ["Ge", "4c", 0.3462, 0, 0.9788], ["Ge", "4d", 0, 0.1618, 0.5073], ["Ge", "4e", 0.5, 0.1646, 0.5134]], "relaxed_in": "r²SCAN", "starting_structure": "a calculated one from the Materials Project"}, "values": {"is_altermagnet_without_4f_moments": false, "largest_spin_moment_within_a_sphere_without_4f_moments_μB": 2.77}, "ground_state": {"method": "r²SCAN", "program": "our DFT code", "energy_above_hull_meV_per_atom": 6, "magnetic_order_without_4f_moments": "antiferromagnetic"}, "notes_on_the_results": {"notes": ["In the calculated order, spins are opposed in all of the Cr1–Cr2 pairs at 2.55 Å and in all of the Cr2–Cr2 pairs at 2.64 Å. An element's sites are numbered as they come in the structure. The real crystal's pattern can be another.", "It isn't an altermagnet, since a translation takes one spin's atoms to the other's, which makes the two spins' bands the same at every k-point. None of the orders that were searched is one.", "The remaining notes are on the crystal's structure and ground state.", "The crystal's relaxation began in space group P6/mmm with 13 atoms in the primitive cell, and didn't keep that symmetry.", "A non-collinear magnetic order, of which none was calculated, is likely to be lower."]}}